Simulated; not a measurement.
{"formula": "AgScP2O7", "space_group": "C2", "property": "elastic stiffness", "method": {"name": "r²SCAN, from the stresses under strains of about 1% with the atoms relaxed, at 0 K", "program": "dft", "known_error": "In our tests of r²SCAN on semiconductors and insulators without moments, the bulk modulus was typically 6% from the measured one (167 crystals), and the shear modulus 4%, mostly too high (57)."}, "notes": ["The constants are the independent ones, in Voigt's notation, with x along a and y in the plane of a and b.", "The first three moduli are a polycrystal's, as Hill's means of Reuss's and Voigt's bounds, and they give the sound speeds and the Debye temperature. The hydrostatic bulk modulus is a single crystal's, in the limit of zero pressure. The minimum conductivity is Cahill's estimate of what vibrations alone would carry in the same solid fully disordered, at high temperature, and isn't the crystal's.", "An elastically stable crystal can still have unstable vibrations.", "The remaining notes are on the crystal's structure and ground state.", "r²SCAN puts Cu's and Ag's filled d levels too high, so such a compound's gap is typically 0.8 to 1.5 eV too narrow, and can close."], "values": {"bulk_modulus_GPa": 133, "shear_modulus_GPa": 48.5, "young_modulus_GPa": 130, "poisson_ratio": 0.34, "elastically_stable": true, "elastic_constants_GPa": {"C11": 232, "C12": 85.3, "C13": 97.4, "C22": 174, "C23": 119, "C33": 202, "C44": 69.3, "C55": 75.4, "C66": 29.5, "C15": -18.9, "C25": 28.4, "C35": 16.0, "C46": 18.2}, "density_g_per_cm3": 4.08, "hydrostatic_bulk_modulus_GPa": 131, "bulk_modulus_bounds_GPa": [131, 135], "shear_modulus_bounds_GPa": [41.8, 55.3], "universal_anisotropy_index": 1.6, "bulk_over_shear_modulus": 2.74, "young_moduli_along_x_y_z_GPa": [163, 92.6, 113], "linear_compressibilities_along_x_y_z_per_TPa": [2.08, 3.61, 1.92], "longitudinal_sound_speed_km_per_s": 6.96, "transverse_sound_speed_km_per_s": 3.45, "mean_sound_speed_km_per_s": 3.87, "debye_temperature_K": 502, "minimum_lattice_thermal_conductivity_W_per_m_K": 1.5}, "structure": {"cell": {"a": 6.813, "b": 8.518, "c": 4.669, "beta": 100.95}, "sites": [["Ag", "2a", 0, 0, 0], ["Sc", "2a", 0, 0.6177, 0], ["P", "4c", 0.2007, 0.2852, 0.417], ["O", "2b", 0, 0.212, 0.5], ["O", "4c", 0.1481, 0.7913, 0.2994], ["O", "4c", 0.1498, 0.443, 0.2728], ["O", "4c", 0.2385, 0.6635, 0.7899]], "relaxed_in": "r²SCAN", "starting_structure": "a calculated one from the Open Quantum Materials Database"}, "ground_state": {"method": "r²SCAN", "program": "dft", "energy_above_hull_meV_per_atom": 15, "magnetic_order": "none"}, "notes_on_the_results": {"notes": ["The remaining notes are on the crystal's structure and ground state.", "The crystal lies 15 meV per atom above another structure of this formula, one built by analogy with a form of AgInP₂O₇, in space group P2_1/c."]}, "run_times": {"this_property": ["r²SCAN relaxation in a fixed cell for the elastic constants, 9 runs (11 atoms, 144 k-points): from 5 s (2 steps) to 22 s (7 steps) on 16 vCPUs, summing to 92 s."]}}